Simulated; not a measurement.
{"formula": "VAu8Al2", "space_group": "Cm", "property": "Bader charges", "method": {"name": "r²SCAN, with Bader's analysis of the density", "program": "our DFT code", "known_error": "In our tests on over 100 crystals, our DFT code's and VASP's mean charges of an element differed by 0.01 e in the median, and by about 0.3 e at most, in perchlorates, where our DFT code's match a calculation with all the electrons."}, "notes": ["Sites are numbered by element in the order of the structure's list, and are given only where an element's atoms differ by 0.05 e or more.", "A Bader charge is not an oxidation state: in a salt it's usually smaller, and in an alloy it also counts how the atoms share the space.", "Our own script averages the atoms' charges, and gives any maximum of the density on a bond between two like atoms of a non-metal or metalloid to those atoms.", "Electrons between the atoms, as in an electride, count as an atom's unless the density has a maximum there.", "The values leave out spin–orbit coupling.", "The remaining notes are on the crystal's structure and ground state.", "r²SCAN can give a metal moments that are too large, or that the real one lacks, and can choose the wrong order."], "values": {"mean_charges_e": {"V": 1.25, "Au": -0.66, "Al": 2.0}, "charges_of_unlike_sites_e": {"Au1": -0.82, "Au2": -0.69, "Au3": -0.77, "Au4": -0.65, "Au5": -0.45}, "mean_basin_volumes_Å3": {"V": 11.3, "Au": 20.9, "Al": 6.2}}, "structure": {"cell": {"a": 7.514, "b": 12.898, "c": 4.737, "beta": 123.59}, "sites": [["V", "2a", 0, 0, 0], ["Au", "2a", 0.332, 0, 0.7037], ["Au", "2a", 0.5809, 0, 0.4243], ["Au", "4b", 0.2524, 0.3077, 0.7796], ["Au", "4b", 0.2738, 0.1739, 0.2833], ["Au", "4b", 0.4584, 0.3858, 0.4685], ["Al", "4b", 0.0367, 0.3405, 0.0586]], "relaxed_in": "r²SCAN", "starting_structure": "a calculated one from the Alexandria database"}, "ground_state": {"method": "r²SCAN", "program": "our DFT code", "energy_above_hull_meV_per_atom": 73, "magnetic_order": "antiferromagnetic"}, "run_times": {"this_property": ["Our DFT code, r²SCAN single point with Bader charges (22 atoms, 240 k-points, spin-polarised): 10 min on 16 vCPUs (Intel Xeon)."]}}